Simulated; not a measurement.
{"formula": "Ti6MoBi2", "space_group": "P-62m", "property": "plasma frequency and Fermi velocity", "method": {"name": "r²SCAN", "program": "The DFT code and BoltzTraP2 26.3.1", "known_error": "In our tests on 28 metals, its plasma frequencies missed the measured ones by 13% in the median and were mostly too high, most of all in the magnets Fe and FeSn, at 1.7 and 2.6 times the measured."}, "notes": ["BoltzTraP2 interpolated the bands from 133 irreducible k-points. The sums over the Fermi surface are at 300 K, without spin–orbit coupling. The plasma frequency is Drude's, unscreened. All electrons are taken to have one mean free path λ, which isn't calculated. Correlations that make electrons heavier are left out.", "These are the figures of the magnetic order that is given, and can change much with that order."], "caution": "The crystal's structure or ground state is in some doubt; see the notes after the results.", "structure": {"cell": {"a": 7.522, "c": 3.513}, "sites": [["Ti", "3f", 0.3805, 0, 0], ["Ti", "3g", 0.7552, 0, 0.5], ["Mo", "1a", 0, 0, 0], ["Bi", "2d", "1/3", "2/3", 0.5]], "relaxed_in": "r²SCAN", "starting_structure": "a calculated one from the Alexandria database"}, "values": {"plasma_frequency_eV": 1.61, "rms_fermi_velocity_1e5_m_per_s": 1.6, "resistivity_times_mean_free_path_1e-16_ohm_m2": 33.3, "lowest_plasma_frequency_eV": 1.41, "highest_plasma_frequency_eV": 1.94, "resistivity_times_mean_free_path_along_best_axis_1e-16_ohm_m2": 24.9, "resistivity_times_mean_free_path_along_worst_axis_1e-16_ohm_m2": 40.1}, "ground_state": {"method": "r²SCAN", "program": "dft", "energy_above_hull_meV_per_atom": 109, "magnetic_order": "antiferromagnetic"}, "notes_on_the_results": {"notes": ["The plasma frequency is 1.41 eV in the ab plane and 1.94 along c, with a root mean square of 1.61. On their own k-mesh, these sums have 0.73 states per eV and atom at the Fermi level.", "The resistivity times λ is 40.1 × 10⁻¹⁶ Ω m² in the ab plane and 24.9 along c, with a harmonic mean of 33.3.", "The remaining notes are on the crystal's structure and ground state.", "Only some starts reach its moments, and DFT often gives such a metal moments that the real one lacks, so this one's may not be real."]}, "run_times": {"this_property": ["r²SCAN single point with band energies, 5 runs (18 atoms, 7×7×7 k-mesh, spin-polarised): from 84 s (bands at 28 k-points) to 5.1 min (bands at 320 k-points) on 16 vCPUs (Intel Xeon), summing to 15 min.", "BoltzTraP2, band interpolation and Boltzmann transport, 3 runs (18 atoms, 26 bands): from 7 s (28 irreducible k-points) to 8 s (133 irreducible k-points) on 4 vCPUs (AMD EPYC), summing to 22 s.", "Together these used 4.0 vCPU-hours."]}}